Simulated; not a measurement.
{"formula": "Ba4WN4Cl2", "space_group": "P2_1/m", "property": "Bader charges", "method": {"name": "r²SCAN+rVV10, with Bader's analysis of the density", "program": "our DFT code", "known_error": "In our tests on over 100 crystals, our DFT code's and VASP's mean charges of an element differed by 0.01 e in the median, and by about 0.3 e at most, in perchlorates, where our DFT code's match a calculation with all the electrons."}, "notes": ["Sites are numbered by element in the order of the structure's list, and are given only where an element's atoms differ by 0.05 e or more.", "A Bader charge is not an oxidation state: in a salt it's usually smaller, and in an alloy it also counts how the atoms share the space.", "Our own script averages the atoms' charges, and gives any maximum of the density on a bond between two like atoms of a non-metal or metalloid to those atoms.", "The values leave out spin–orbit coupling.", "The remaining notes are on the crystal's structure and ground state.", "The gap in r²SCAN+rVV10 is typically 20 to 30% too narrow, by our tests."], "values": {"mean_charges_e": {"Ba": 1.47, "W": 2.25, "N": -1.62, "Cl": -0.84}, "charges_of_unlike_sites_e": {"Ba1": 1.44, "Ba2": 1.5, "Ba3": 1.45, "Ba4": 1.5}, "mean_basin_volumes_Å3": {"Ba": 26.8, "W": 12.1, "N": 18.7, "Cl": 36.3}}, "structure": {"cell": {"a": 8.435, "b": 6.151, "c": 10.679, "beta": 100.16}, "sites": [["Ba", "2e", -0.0021, 0.25, 0.3682], ["Ba", "2e", 0.2891, 0.25, 0.7105], ["Ba", "2e", 0.4411, 0.25, 0.3798], ["Ba", "2e", 0.8126, 0.25, 0.913], ["W", "2e", 0.7759, 0.25, 0.6007], ["N", "2e", 0.6109, 0.25, 0.6966], ["N", "2e", 0.9674, 0.25, 0.7171], ["N", "4f", 0.2398, 0.5026, 0.5028], ["Cl", "2e", 0.1614, 0.25, 0.1026], ["Cl", "2e", 0.6584, 0.25, 0.1613]], "relaxed_in": "r²SCAN+rVV10", "starting_structure": "a calculated one from the Materials Project"}, "ground_state": {"method": "r²SCAN+rVV10", "program": "our DFT code", "energy_above_hull_meV_per_atom": 0, "magnetic_order": "none"}, "notes_on_the_results": {"notes": ["The basins leave out 2% of the cell, where the density is under 0.001 electrons per bohr³."]}, "run_times": {"this_property": ["Our DFT code, r²SCAN+rVV10 single point with Bader charges (22 atoms, 72 k-points): 19 s on 16 vCPUs (AMD EPYC)."]}}